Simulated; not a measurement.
{"material": "amorphous SiO₂/largely crystalline HfO₂ with an oxide layer of 50% Ba and 50% Ta", "family": "dipole layers between amorphous silica and largely crystalline hafnia", "design": {"dopant": "Ta", "codopant": "Ba", "share": 50}, "added_cations_1e14_per_cm2": {"Ba": 3.63, "Ta": 3.63}, "method": "Learned potentials made this structure. NEP89 quenched the two films, and PET-MAD relaxed them, and then, with every mass set to 25 u, melted the middle of the stack at 5000 K, held it at 3200 K for 4.5 ps, cooled it to 1400 K in 9 ps and then to 100 K, and relaxed it. r²SCAN at 500 eV (PAW, Γ point, dipole correction) then relaxed it for up to 12 steps, towards 0.12 eV/Å. Atoms tagged 0 stayed where the potentials put them, and those tagged 2 moved as one body. The undoped stacks' and crystalline oxides' values were calculated beforehand in the DFT code, with the same PAW files. A threshold shift is the vacuum step of a blank, which is the same stack with a layer of HfO₂, less this stack's.", "check_against_measurements": "This method missed its check: for six elements, differences between mean shifts were 0.32 V off, where 0.25 was allowed and predicting no change gives 0.44. That supports a large change's direction, and not its size. The other quantities are unchecked. No measured shift was compared for Ba.", "limits": "There is no silicon channel, gate metal or fixed charge, and the layer was put at the interface by hand. The potentials have no explicit long-range electrostatics. PET-MAD's energies favour large dipoles more than r²SCAN's do, so it probably exaggerates differences between layers. The slab's free faces can set its gap. The melt's height is fixed by an assumed volume for each oxide, which the added thickness mostly repeats.", "note": "This is one small glass. Its step scatters from glass to glass by 0.6 to 1.2 V, depending on the layer, so only the mean of many is a prediction. A state's shares are as the DFT code divides it among the atoms, and another division would give other shares.", "zero_of_the_shifts": "The blank only adds HfO₂ to HfO₂, which should shift nothing, yet its vacuum step lies 0.26 ± 0.05 V from that of the stack with no layer, for an unknown cause. So the zero of these shifts is unsure by about that much, and those from the blank were mostly more negative than the measured ones.", "threshold_shift_of_all_cells_V": {"mean": -0.731, "standard_error": 0.082, "cells": 128, "mean_from_the_stack_with_no_layer": -0.466}, "r2SCAN": {"vacuum_step_hafnia_less_silica_eV": -2.484, "slab_gap_eV": 1.617, "highest_filled_state_shares": {"Si": 0.02, "O": 0.92, "Hf": 0.0, "Ta": 0.0, "Ba": 0.06}, "lowest_empty_state_shares": {"Si": 0.0, "O": 0.34, "Hf": 0.14, "Ta": 0.51, "Ba": 0.01}, "threshold_shift_V": 0.706, "largest_force_left_eV_per_angstrom": 0.07, "dopants": {"Ba": {"effective_coordination_number": 3.59, "oxygen_bond_angstrom": 2.555, "share_of_its_oxygens_on_Si": 0.92, "share_of_its_oxygens_on_Hf": 0.15}, "Ta": {"effective_coordination_number": 5.57, "oxygen_bond_angstrom": 1.974, "share_of_its_oxygens_on_Si": 0.2, "share_of_its_oxygens_on_Hf": 0.75}}, "Si_O_Si_bridges": 41, "oxygens_on_one_Si": 14, "O_O_bonds": 0}, "structure_from_the_learned_potentials": {"cell_angstrom": [10.5, 10.5, 30.0], "elements": "Si O O Si O O O O O O O O O O Si O O O O Si O Si O Si O O O Si O O Si O Si Si O O O O O Si O O Si Si Si Si Si O O O O O O Si Si O O O Si Si Si Si O O O O O O Si Si O O O O O Hf O O Hf Hf O O O Hf Hf O Hf O Hf O O Hf O O O O O O O O O O Hf Hf O Hf O Hf Hf Hf O O Hf O O O O O O O O Hf O O O O O O Hf O O Hf O Hf Hf O Hf O Hf Hf Hf O O O Ta Ba Ta O Ba O O O O O Ba Ba O O Ta O O O O Ta O O", "tags": "0110000011001011011111110101001001100110111010111110011011000011000001101222211212122212221112222212212111211111211122111211212112221111222121221111111111111111111111", "positions_angstrom": [[5.218, 5.362, 8.084], [2.431, 7.183, 13.227], [10.249, 2.082, 9.375], [4.324, 3.213, 6.195], [1.137, 1.319, 6.011], [6.629, 0.207, 6.213], [0.399, 10.289, 8.165], [4.559, 6.758, 7.525], [0.359, 4.627, 9.608], [1.17, 0.174, 13.305], [2.836, 3.386, 5.553], [2.194, 7.564, 6.741], [10.494, 8.306, 13.611], [7.838, 1.337, 8.33], [0.959, 3.149, 9.27], [0.887, 8.342, 10.072], [4.456, 1.588, 6.324], [8.994, 9.373, 9.671], [5.506, 8.078, 12.757], [7.857, 3.058, 12.122], [5.261, 5.376, 9.703], [4.121, 10.105, 9.438], [3.123, 0.804, 9.859], [1.443, 2.772, 15.502], [0.028, 6.51, 5.592], [0.273, 3.217, 14.462], [10.154, 7.907, 7.746], [1.067, 7.13, 14.008], [5.563, 3.87, 5.319], [4.366, 4.037, 7.617], [9.842, 4.432, 13.909], [4.326, 9.26, 6.372], [7.028, 4.199, 6.021], [9.282, 5.094, 9.222], [8.165, 9.196, 17.968], [3.38, 8.829, 8.737], [7.637, 2.713, 6.229], [4.793, 9.612, 10.807], [2.582, 1.817, 14.752], [1.472, 2.885, 6.289], [4.729, 2.87, 10.484], [6.319, 0.06, 12.737], [5.096, 9.563, 12.397], [0.607, 7.782, 6.422], [3.316, 2.135, 10.745], [0.201, 0.11, 6.544], [10.447, 9.877, 14.054], [6.699, 4.115, 11.68], [9.18, 3.937, 12.521], [7.326, 2.396, 13.512], [3.775, 10.06, 13.332], [1.792, 2.91, 7.881], [9.182, 0.542, 6.232], [5.233, 4.356, 11.004], [8.621, 2.19, 9.468], [9.522, 5.233, 7.642], [8.306, 3.769, 9.313], [2.072, 3.091, 10.443], [10.381, 8.952, 8.978], [7.81, 1.194, 6.729], [5.103, 0.162, 6.765], [3.623, 8.076, 7.311], [8.779, 6.247, 10.129], [8.142, 1.908, 11.013], [5.194, 0.178, 8.373], [0.514, 9.245, 5.708], [6.644, 5.122, 7.316], [0.252, 3.848, 5.816], [9.777, 5.136, 6.055], [2.666, 0.766, 13.46], [0.281, 5.736, 13.696], [8.309, 4.967, 5.333], [0.107, 4.439, 21.051], [5.446, 8.386, 22.856], [5.447, 5.667, 22.672], [1.949, 6.921, 24.254], [1.948, 5.668, 22.672], [8.688, 4.87, 14.971], [8.972, 5.466, 20.439], [5.444, 1.666, 24.245], [5.482, 3.877, 19.053], [3.694, 0.373, 24.61], [3.68, 9.632, 21.012], [7.195, 9.504, 23.142], [0.196, 4.258, 23.16], [1.943, 3.141, 22.863], [1.774, 9.063, 16.968], [7.193, 2.813, 24.68], [8.943, 1.666, 24.248], [8.946, 3.144, 22.867], [8.722, 1.623, 18.637], [9.736, 0.705, 17.162], [2.251, 4.148, 15.923], [7.195, 8.068, 24.676], [1.939, 0.417, 22.659], [8.95, 5.672, 22.678], [8.943, 0.419, 22.659], [1.948, 8.388, 22.856], [5.269, 6.822, 19.328], [0.194, 2.812, 24.681], [5.444, 0.415, 22.658], [8.001, 7.231, 19.786], [3.696, 4.256, 23.152], [1.936, 0.454, 20.504], [5.617, 1.072, 18.264], [5.335, 5.187, 20.452], [3.697, 8.069, 24.675], [1.776, 5.579, 20.549], [6.885, 2.702, 18.44], [1.59, 5.675, 17.092], [5.152, 8.604, 17.502], [3.564, 4.567, 21.067], [5.447, 6.92, 24.255], [3.272, 9.893, 16.021], [0.042, 6.822, 20.024], [3.555, 1.626, 20.381], [7.193, 0.371, 24.615], [3.699, 5.624, 24.627], [7.048, 3.691, 16.677], [8.408, 4.457, 18.721], [10.144, 5.634, 17.077], [3.697, 9.504, 23.138], [8.297, 9.903, 20.515], [4.265, 4.901, 12.137], [7.197, 5.624, 24.632], [0.327, 1.58, 20.39], [8.947, 8.39, 22.864], [0.435, 9.472, 21.009], [8.88, 1.248, 20.684], [5.446, 3.14, 22.861], [0.204, 5.625, 24.635], [1.943, 1.666, 24.247], [0.715, 1.988, 16.721], [5.242, 0.686, 20.418], [5.088, 0.014, 16.576], [7.206, 4.668, 21.088], [0.198, 9.506, 23.14], [0.191, 0.371, 24.615], [8.949, 6.923, 24.26], [9.656, 8.665, 19.696], [7.196, 4.258, 23.157], [2.934, 7.229, 20.479], [3.694, 2.814, 24.676], [0.201, 8.069, 24.674], [7.219, 0.606, 14.388], [8.273, 8.15, 11.538], [8.288, 5.12, 16.853], [2.741, 9.85, 18.724], [4.921, 3.558, 14.238], [1.448, 7.333, 15.627], [5.738, 9.251, 19.776], [6.392, 9.598, 15.344], [5.601, 1.444, 15.283], [2.637, 7.421, 17.818], [4.43, 7.568, 14.809], [2.318, 6.539, 10.702], [7.206, 6.628, 17.079], [1.981, 4.848, 18.761], [3.885, 8.358, 19.404], [8.306, 1.068, 15.932], [8.961, 10.369, 13.678], [3.21, 1.811, 12.341], [6.914, 1.888, 20.513], [6.806, 8.061, 18.434], [0.204, 9.633, 18.217], [0.252, 9.939, 15.668]]}, "structure_after_r2SCAN": {"cell_angstrom": [10.5, 10.5, 30.0], "elements": "Si O O Si O O O O O O O O O O Si O O O O Si O Si O Si O O O Si O O Si O Si Si O O O O O Si O O Si Si Si Si Si O O O O O O Si Si O O O Si Si Si Si O O O O O O Si Si O O O O O Hf O O Hf Hf O O O Hf Hf O Hf O Hf O O Hf O O O O O O O O O O Hf Hf O Hf O Hf Hf Hf O O Hf O O O O O O O O Hf O O O O O O Hf O O Hf O Hf Hf O Hf O Hf Hf Hf O O O Ta Ba Ta O Ba O O O O O Ba Ba O O Ta O O O O Ta O O", "tags": "0110000011001011011111110101001001100110111010111110011011000011000001101222211212122212221112222212212111211111211122111211212112221111222121221111111111111111111111", "positions_angstrom": [[5.218, 5.362, 8.084], [2.417, 6.977, 13.074], [10.27, 2.034, 9.405], [4.324, 3.213, 6.195], [1.137, 1.319, 6.011], [6.629, 0.207, 6.213], [0.399, 10.289, 8.165], [4.559, 6.758, 7.525], [0.37, 4.591, 9.584], [1.182, -0.322, 13.189], [2.836, 3.386, 5.553], [2.194, 7.564, 6.741], [10.458, 7.82, 13.639], [7.838, 1.337, 8.33], [0.96, 3.11, 9.271], [0.896, 8.345, 10.065], [4.456, 1.588, 6.324], [8.984, 9.375, 9.626], [5.575, 7.888, 12.433], [7.882, 2.809, 12.147], [5.271, 5.269, 9.73], [4.101, 10.12, 9.402], [3.072, 0.807, 9.766], [1.473, 2.272, 15.444], [0.028, 6.51, 5.592], [0.341, 2.721, 14.366], [10.154, 7.907, 7.746], [1.133, 6.711, 13.944], [5.563, 3.87, 5.319], [4.366, 4.037, 7.617], [9.991, 4.011, 13.843], [4.326, 9.26, 6.372], [7.028, 4.199, 6.021], [9.288, 5.043, 9.219], [8.402, 8.574, 17.858], [3.38, 8.829, 8.737], [7.637, 2.713, 6.229], [4.808, 9.702, 10.761], [2.583, 1.272, 14.734], [1.472, 2.885, 6.289], [4.66, 2.82, 10.683], [6.368, -0.142, 12.746], [5.149, 9.402, 12.294], [0.607, 7.782, 6.422], [3.244, 2.051, 10.764], [0.201, 0.11, 6.544], [10.514, 9.404, 14.027], [6.729, 3.895, 11.758], [9.259, 3.625, 12.466], [7.431, 2.081, 13.543], [3.837, 9.791, 13.247], [1.792, 2.91, 7.881], [9.182, 0.542, 6.232], [5.285, 4.303, 11.09], [8.641, 2.123, 9.475], [9.522, 5.233, 7.642], [8.337, 3.711, 9.35], [2.05, 3.07, 10.476], [10.381, 8.952, 8.978], [7.81, 1.194, 6.729], [5.103, 0.162, 6.765], [3.623, 8.076, 7.311], [8.812, 6.184, 10.154], [8.123, 1.727, 10.975], [5.194, 0.178, 8.373], [0.514, 9.245, 5.708], [6.644, 5.122, 7.316], [0.252, 3.848, 5.816], [9.777, 5.136, 6.055], [2.628, 0.365, 13.356], [0.512, 5.245, 13.627], [8.309, 4.967, 5.333], [0.322, 3.722, 20.972], [5.673, 7.643, 22.781], [5.674, 4.924, 22.597], [2.176, 6.178, 24.178], [2.175, 4.925, 22.597], [8.888, 4.474, 14.941], [9.202, 4.783, 20.358], [5.671, 0.923, 24.17], [5.75, 3.18, 18.951], [3.921, -0.37, 24.535], [3.9, 8.905, 20.935], [7.422, 8.761, 23.067], [0.423, 3.516, 23.084], [2.17, 2.398, 22.788], [1.987, 8.475, 16.874], [7.419, 2.07, 24.604], [9.17, 0.923, 24.173], [9.172, 2.401, 22.792], [8.964, 1.015, 18.644], [9.886, 0.092, 17.128], [2.342, 3.617, 15.815], [7.422, 7.325, 24.601], [2.166, -0.326, 22.584], [9.176, 4.929, 22.603], [9.169, -0.324, 22.584], [2.174, 7.645, 22.78], [5.51, 6.148, 19.264], [0.42, 2.07, 24.606], [5.671, -0.328, 22.583], [8.262, 6.583, 19.708], [3.922, 3.513, 23.077], [2.16, -0.256, 20.425], [5.836, 0.378, 18.219], [5.569, 4.478, 20.349], [3.924, 7.326, 24.599], [2.009, 4.841, 20.461], [7.132, 2.001, 18.272], [1.776, 5.127, 17.03], [5.387, 7.989, 17.455], [3.804, 3.852, 20.988], [5.673, 6.177, 24.18], [3.454, 9.289, 15.914], [0.293, 6.116, 19.971], [3.768, 0.925, 20.378], [7.419, -0.372, 24.54], [3.926, 4.881, 24.552], [7.296, 3.108, 16.603], [8.641, 3.801, 18.66], [10.342, 5.107, 17.109], [3.923, 8.761, 23.063], [8.584, 9.224, 20.41], [4.447, 4.906, 12.307], [7.424, 4.882, 24.557], [0.553, 0.864, 20.388], [9.174, 7.648, 22.789], [0.694, 8.729, 20.947], [9.089, 0.585, 20.65], [5.673, 2.397, 22.785], [0.431, 4.882, 24.56], [2.169, 0.923, 24.171], [0.734, 1.515, 16.667], [5.471, 0.011, 20.329], [5.254, -0.641, 16.5], [7.436, 3.978, 21.02], [0.424, 8.763, 23.065], [0.418, -0.372, 24.54], [9.176, 6.18, 24.185], [9.937, 7.977, 19.609], [7.422, 3.515, 23.082], [3.147, 6.508, 20.361], [3.92, 2.071, 24.601], [0.427, 7.326, 24.599], [7.315, 0.252, 14.404], [8.292, 8.144, 11.454], [8.49, 4.556, 16.822], [2.999, 9.209, 18.641], [4.863, 2.949, 14.103], [1.577, 6.81, 15.554], [5.979, 8.561, 19.755], [6.534, 9.11, 15.173], [5.74, 0.981, 15.387], [2.857, 6.825, 17.725], [4.597, 6.879, 14.308], [2.239, 6.485, 10.533], [7.381, 6.032, 17.047], [2.23, 4.214, 18.64], [4.107, 7.665, 19.319], [8.351, 0.548, 16.054], [9.048, 9.995, 13.717], [3.059, 1.541, 12.31], [7.122, 1.197, 20.468], [7.049, 7.457, 18.393], [0.445, 9.047, 18.176], [0.425, 9.444, 15.617]]}, "run_times": ["melt and quench of 2 cells with the learned potential PET-MAD, 64 runs (166 atoms): 1,967 to 9,373 s each on 4 vCPUs (AMD EPYC, Intel Xeon).", "r²SCAN relaxation, 128 runs (166 atoms): 128 to 1,095 s each on 16 vCPUs (AMD EPYC, Intel Xeon).", "HSE06 single point, 4 runs (166 atoms): 546 to 1,048 s each on 16 vCPUs (AMD EPYC, Intel Xeon)."]}